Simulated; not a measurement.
{"formula": "ZnInAlS4", "space_group": "I-4", "property": "Raman spectrum", "method": {"name": "harmonic modes at Γ, from force constants, Born charges and Raman tensors by perturbation theory in r²SCAN, with Placzek's formula for a powder's areas at 532 nm and 300 K, off resonance", "program": "The DFT code, with our own scripts for the modes, their symmetries and their areas", "known_error": "In our tests on 40 insulators, half of 110 measured Raman lines were met within 1.4%, and nine in ten within 7%; the line of largest area was the one that is measured strongest in 8 of 10 crystals (whose spectra we took from memory), and no efficiency was set against a measured one."}, "notes": ["Strongest means of largest area. Widths aren't calculated, and a narrow line may stand taller.", "Only a few kinds of bond are examined in naming a mode's motion, so it may also stretch others.", "Stability away from Γ wasn't calculated.", "The remaining notes are on the crystal's structure and ground state.", "The gap in r²SCAN is typically 20 to 30% too narrow, by our tests."], "caution": "Some of these results are doubtful; see the notes after them.", "structure": {"cell": {"a": 5.389, "c": 10.817}, "sites": [["Zn", "2a", 0, 0, 0], ["In", "2c", 0, 0.5, 0.25], ["Al", "2d", 0, 0.5, 0.75], ["S", "8g", 0.2275, 0.2624, 0.6196]], "relaxed_in": "r²SCAN", "starting_structure": "a calculated one from the Alexandria database"}, "values": {"lines_allowed_by_symmetry": 13, "strongest_line_cm-1": 212, "strongest_line_percent_of_area": 44, "strongest_line_efficiency_1e-9_per_cm_per_sr": 880, "total_efficiency_1e-9_per_cm_per_sr": 2000, "lines": [{"frequency_cm-1": 93, "symmetry": "E", "area_percent_of_strongest": 14, "kinetic_energy_and_motion": "In 39%, Zn 35%, S 27%"}, {"frequency_cm-1": 112, "symmetry": "B", "area_percent_of_strongest": 9, "kinetic_energy_and_motion": "In 50%, S 22%, Al 17%"}, {"frequency_cm-1": 139, "symmetry": "B", "area_percent_of_strongest": 7, "kinetic_energy_and_motion": "Zn 53%, S 42%"}, {"frequency_cm-1": 161, "symmetry": "E", "area_percent_of_strongest": 12, "kinetic_energy_and_motion": "S 54%, Al 22%, Zn 20%"}, {"frequency_cm-1": 212, "symmetry": "A", "area_percent_of_strongest": 100, "kinetic_energy_and_motion": "S 100%"}, {"frequency_cm-1": 263, "symmetry": "E", "area_percent_of_strongest": 4, "kinetic_energy_and_motion": "S 58%, Zn 20%; stretches Zn–S"}, {"frequency_cm-1": 282, "symmetry": "B", "area_percent_of_strongest": 1, "kinetic_energy_and_motion": "S 80%, Zn 17%; stretches Zn–S"}, {"frequency_cm-1": 310, "symmetry": "E", "area_percent_of_strongest": 5, "kinetic_energy_and_motion": "S 83%"}, {"frequency_cm-1": 322, "symmetry": "A", "area_percent_of_strongest": 62, "kinetic_energy_and_motion": "S 100%"}, {"frequency_cm-1": 330, "symmetry": "B", "area_percent_of_strongest": 8, "kinetic_energy_and_motion": "S 82%"}, {"frequency_cm-1": 348, "symmetry": "A", "area_percent_of_strongest": 6, "kinetic_energy_and_motion": "S 100%"}, {"frequency_cm-1": 411, "symmetry": "E", "area_percent_of_strongest": "<1", "kinetic_energy_and_motion": "Al 60%, S 40%; stretches Al–S"}, {"frequency_cm-1": 458, "symmetry": "B", "area_percent_of_strongest": "<1", "kinetic_energy_and_motion": "Al 63%, S 37%; stretches Al–S"}], "optical_modes_by_where_symmetry_allows_them": {"Raman": "3A", "Raman and infrared": "5B + 5E"}, "mean_electronic_permittivity": 5.12}, "ground_state": {"method": "r²SCAN", "program": "dft", "energy_above_hull_meV_per_atom": 9, "magnetic_order": "none"}, "notes_on_the_results": {"notes": ["In the vibration at 212 cm⁻¹, with the largest move of an atom taken as 0.1 Å, the first-order changes of length include +0.03 Å for Al–S (2.27 Å long), +0.05 Å for Zn–S (2.34 Å long) and +0.02 Å for In–S (2.48 Å long).", "With a least direct gap of only 2.58 eV in r²SCAN, the Raman strengths are rough, and in our test a gap of 1.2 eV gave ZnO the wrong strongest line. They grow fast as a gap narrows, so any error in the gap shows in them, and a laser of 2.33 eV that is near the real gap, or above it, gives other strengths, by resonance.", "Polar modes are given at their transverse frequencies, with only the Raman area that is scattered within about 15 cm⁻¹ of those. Their longitudinal and oblique waves scatter at other frequencies, up to 485 cm⁻¹, and are left out of the lines, the total and the shares."]}, "run_times": {"this_property": ["r²SCAN DFPT Γ-point phonons, permittivity and Born charges with their ground state (7 atoms, 5×5×5 k-mesh, further k-points of its own for the field's response): 27 s on 16 vCPUs (Intel Xeon).", "r²SCAN DFPT Raman tensors and χ⁽²⁾ with their ground state (7 atoms, 5×5×5 k-mesh, 6×6×6 k-mesh for the density and further k-points of its own for the field's response): 5.8 min on 16 vCPUs (Intel Xeon).", "Together these used 1.7 vCPU-hours."]}}